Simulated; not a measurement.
{"material": "GaN with Lu on 16.7% of the cation sites, as a (0001) film at -3% biaxial strain", "wanted": "its permittivity, stiffness and piezoelectric constants", "series": ["GaN with 8 X on cation sites, in a cell of 48 formula units, as a film at -3% strain: the element X changes", "GaN with n Lu on cation sites, in a cell of 48 formula units, as a film at -3% strain: the number n changes", "GaN with 8 Lu on cation sites, in a cell of 48 formula units, as a film: the strain changes"], "method": "Plane-wave PAW DFT in our DFT code, at 0 K, in a neutral periodic cell of 48 formula units, Ga40Lu8N48, with a smooth cutoff centred at 570 eV (510 in HSE06). Structures were searched with the learned potential PET-MAD, and relaxed on the forces of r²SCAN+rVV10. The cations are in one fixed quasi-random arrangement. The film is a bulk cell with no surfaces, whose plane is held at this strain from the same composition's stress-free wurtzite phase (positive is tensile). Its height is free. Values in r²SCAN, PBEsol and LDA are each relaxed again in that functional, on its own lattice. Gaps are between the last filled and the first empty level on four k-points that include Γ, after a search for lower electronic states, and HSE06's are on the r²SCAN+rVV10 structures. Optical permittivities and Born charges are by perturbation theory, on k-points that our DFT code refines. The ions' harmonic response, the stiffness and the Berry phases are by finite differences on a shifted 2×2×2 k-mesh.", "definitions": "Permittivities are relative and at fixed strain, stiffnesses are at fixed field, and piezoelectric constants are the proper ones. All are those of one domain, with no part from moving walls, hopping defects or a change of phase. Axis 3 is c, from a cation to the anion that it bonds along c, and the tensors are averaged about it. d33f = e33/C33 and e31f = e31 − e33·C13/C33 are a clamped film's, kt² = e33²/(e33² + ε₀·ε33·C33), and the sound speed is the longitudinal one at open circuit. Stiffnesses are the slopes of the stress in the strained state, and C13 is that of σ3. The effective polar frequency is that at which one vibration with all the Born charges' strength would give the ions' part of the permittivity. The shifts are means along axis 3, for a field or a strain along it, and linearity is tested only there. Coordinations are Hoppe's effective ones.", "known_errors": ["Mean errors of r²SCAN+rVV10 against measurements at room temperature, with marks that were set beforehand: undoped wurtzites' stiffness, 5% on 15 values (mark 10%); undoped wurtzites' piezoelectric constants, 17% on 6 values (mark 20%); undoped wurtzites' static permittivity, 8% on 5 values (mark 15%); d33 in wurtzite alloys other than AlScN, 57% on 4 values (mark 30%), which misses; their gain in d33, 37% on 6 changes with doping (mark 50%); wurtzites' optical permittivity, 12% on 11 values (mark 10%) and 37% on 5 changes with doping (mark 50%), which misses.", "For GaN alone, the sizes were off by these amounts: static permittivity +0 to +1% (2 values); stiffness −2 to +5% (5 values); optical permittivity +1% (1 value).", "Most alloys' measured values are films' or resonators', and laboratories differ by up to about half, so that error may not all be the method's. Strained films, GaN's piezoelectric constants and hosts other than AlN, GaN and ZnO weren't checked against measurements.", "Against denser k-meshes, in three alloys, the semilocal permittivities, stiffnesses and e33 moved by 0.2% at most, and the shears' e by under 2%.", "In 8 polar cells VASP, along our DFT code's patterns of shifts, differed on average by 12.6% in the ions' part of ε33, 1.2% in e33 and 0.3% in C33.", "In 12 nitride alloys, the standard deviation between two or three quasi-random arrangements was 0 to 8% in e33, 1 to 12% in d33f and 0 to 5% in ε33."], "phases": {"wurtzite": {"static_permittivity_33": {"r²SCAN+rVV10": 10.93, "r²SCAN": 11.02, "PBEsol": 11.53, "LDA": 11.12}, "static_permittivity_11": {"r²SCAN+rVV10": 9.55, "r²SCAN": 9.58, "PBEsol": 10.1, "LDA": 9.8}, "optical_permittivity_33": {"r²SCAN+rVV10": 5.82, "r²SCAN": 5.8, "PBEsol": 6.31, "LDA": 6.17}, "optical_permittivity_11": {"r²SCAN+rVV10": 5.52, "r²SCAN": 5.5, "PBEsol": 6.01, "LDA": 5.88}, "e33_C_per_m2": {"r²SCAN+rVV10": 0.6, "r²SCAN": 0.53, "PBEsol": 0.54, "LDA": 0.6}, "e31_C_per_m2": {"r²SCAN+rVV10": -0.65, "r²SCAN": -0.63, "PBEsol": -0.63, "LDA": -0.65}, "e15_C_per_m2": {"r²SCAN+rVV10": -0.5, "r²SCAN": -0.47, "PBEsol": -0.47, "LDA": -0.49}, "d33f_pm_per_V": {"r²SCAN+rVV10": 1.66, "r²SCAN": 1.5, "PBEsol": 1.58, "LDA": 1.64}, "e31f_C_per_m2": {"r²SCAN+rVV10": -0.87, "r²SCAN": -0.82, "PBEsol": -0.82, "LDA": -0.87}, "thickness_coupling_kt2_percent": {"r²SCAN+rVV10": 1.0, "r²SCAN": 0.8, "PBEsol": 0.8, "LDA": 1.0}, "C33_GPa": {"r²SCAN+rVV10": 360, "r²SCAN": 356, "PBEsol": 341, "LDA": 364}, "C11_GPa": {"r²SCAN+rVV10": 337, "r²SCAN": 335, "PBEsol": 319, "LDA": 338}, "C12_GPa": {"r²SCAN+rVV10": 167, "r²SCAN": 163, "PBEsol": 159, "LDA": 171}, "C13_GPa": {"r²SCAN+rVV10": 128, "r²SCAN": 124, "PBEsol": 122, "LDA": 133}, "C44_GPa": {"r²SCAN+rVV10": 67, "r²SCAN": 69, "PBEsol": 64, "LDA": 67}, "sound_speed_along_c_km_per_s": {"r²SCAN+rVV10": 7.09, "r²SCAN": 7.06, "PBEsol": 6.91, "LDA": 7.05}, "gap_eV": {"r²SCAN+rVV10": 2.57, "r²SCAN": 2.58, "PBEsol": 2.11, "LDA": 2.33, "HSE06": 3.44}, "lattice_constants_A": {"r²SCAN+rVV10": [3.167, 5.35], "r²SCAN": [3.174, 5.36], "PBEsol": [3.171, 5.359], "LDA": [3.141, 5.313]}, "what_explains_them_in_r²SCAN+rVV10": {"c_over_a": 1.689, "mean_u": 0.3709, "least_and_most_buckling_of_a_column_A": [0.48, 0.77], "volume_per_cation_site_A3": 23.24, "density_g_per_cm3": 7.237, "by_element": {"Ga": {"coordination": 4.0, "bond_A": 1.932, "bader_charge_e": 1.65, "born_charge_11_33_e": [2.63, 2.78], "shift_against_N_pm_per_MV_per_cm": 0.23, "shift_against_N_pm_per_percent_of_strain": 0.54}, "Lu": {"coordination": 4.0, "bond_A": 2.129, "bader_charge_e": 1.93, "born_charge_11_33_e": [2.9, 3.04], "shift_against_N_pm_per_MV_per_cm": 0.25, "shift_against_N_pm_per_percent_of_strain": 2.16}, "N": {"coordination": 3.8, "bond_A": 1.95, "bader_charge_e": -1.7, "born_charge_11_33_e": [-2.68, -2.83]}}, "mean_stress_in_the_plane_GPa": -11.5, "effective_polar_frequency_11_33_per_cm": [563, 528], "ions'_part_of_the_permittivity_33": {"linear": 5.11, "between fields of ±1 MV/cm": 5.11}, "with_the_ions_clamped": {"e33_C_per_m2": -0.99, "C33_GPa": 444}, "ions'_part_of_e33_C_per_m2": {"linear": 1.59, "between strains of ±0.5%": 1.59}}}}, "changes": {"from": "GaN with Lu on 16.7% of the cation sites, as a (0001) film at 0% biaxial strain", "the wurtzite phase's static permittivity along c": {"r²SCAN+rVV10": -0.75, "r²SCAN": -0.74, "PBEsol": -0.81, "LDA": -0.76, "methods_agree_on_the_sign": "yes"}, "the wurtzite phase's e33, in C/m²": {"r²SCAN+rVV10": -0.66, "r²SCAN": -0.66, "PBEsol": -0.67, "LDA": -0.68, "methods_agree_on_the_sign": "yes"}, "the wurtzite phase's d33 with its plane clamped, in pm/V": {"r²SCAN+rVV10": -2.59, "r²SCAN": -2.53, "PBEsol": -2.74, "LDA": -2.65, "methods_agree_on_the_sign": "yes"}, "the wurtzite phase's thickness coupling kt², in %": {"r²SCAN+rVV10": -3.9, "r²SCAN": -3.6, "PBEsol": -3.8, "LDA": -4.0, "methods_agree_on_the_sign": "yes"}, "the wurtzite phase's C33, in GPa": {"r²SCAN+rVV10": 64, "r²SCAN": 62, "PBEsol": 61, "LDA": 66, "methods_agree_on_the_sign": "yes"}}, "r²SCAN+rVV10_structure_of_the_wurtzite_phase": {"cell_A": [[9.502, 0.0, 0.0], [0.0, 10.972, 0.0], [0.0, 0.0, 10.699]], "fractional_positions": {"Ga": "0.0008 0.0008 0.9987; 0.1635 0.2478 0.9981; 0.9981 0.1635 0.2473; 0.1626 0.4100 0.2467; 0.9955 0.0001 0.4985; 0.1591 0.2501 0.4970; 0.9985 0.1666 0.7486; 0.1638 0.4115 0.7528; 0.0047 0.5024 0.9955; 0.1590 0.7540 0.0027; 0.0007 0.6716 0.2482; 0.1610 0.9234 0.2462; 0.9967 0.5007 0.5053; 0.1579 0.7547 0.4980; 0.9979 0.6672 0.7483; 0.1583 0.9197 0.7530; 0.3297 0.9996 0.9987; 0.4992 0.2505 0.0043; 0.3300 0.1712 0.2444; 0.5065 0.4062 0.2472; 0.5045 0.2463 0.4929; 0.3298 0.1623 0.7519; 0.3295 0.4926 0.0113; 0.5003 0.7509 0.9988; 0.5001 0.9243 0.2520; 0.5049 0.7527 0.5066; 0.5013 0.9195 0.7500; 0.8337 0.2519 0.9930; 0.6699 0.1629 0.2541; 0.6728 0.9976 0.4989; 0.8341 0.2492 0.5047; 0.6684 0.1635 0.7428; 0.8389 0.4178 0.7510; 0.6671 0.5010 0.9989; 0.8396 0.7496 0.9946; 0.8388 0.9182 0.2527; 0.6724 0.4995 0.5089; 0.8352 0.7492 0.5055; 0.6724 0.6706 0.7502; 0.8382 0.9158 0.7460", "Lu": "0.3318 0.0039 0.4998; 0.5054 0.4038 0.7563; 0.3286 0.6699 0.2398; 0.3316 0.4946 0.4921; 0.3279 0.6721 0.7604; 0.6680 0.0026 0.0005; 0.8412 0.4128 0.2524; 0.6696 0.6731 0.2541", "N": "0.9976 0.0032 0.1818; 0.1605 0.2467 0.1806; 0.9957 0.1646 0.4331; 0.1435 0.4097 0.4268; 0.9985 0.0041 0.6821; 0.1650 0.2471 0.6837; 0.9989 0.1657 0.9317; 0.1665 0.4129 0.9361; 0.0164 0.5108 0.1757; 0.1500 0.7645 0.1804; 0.9968 0.6640 0.4339; 0.1510 0.9152 0.4266; 0.0039 0.5004 0.6887; 0.1497 0.7603 0.6793; 0.0029 0.6656 0.9303; 0.1645 0.9178 0.9363; 0.3313 0.0039 0.1862; 0.5041 0.2408 0.1858; 0.3300 0.1851 0.4246; 0.5220 0.4095 0.4303; 0.3283 0.9963 0.7006; 0.4969 0.2268 0.6723; 0.3330 0.1678 0.9371; 0.4972 0.4174 0.9549; 0.3347 0.4790 0.1939; 0.5026 0.7693 0.1752; 0.3326 0.6828 0.4438; 0.5137 0.9127 0.4329; 0.3254 0.4930 0.6905; 0.5121 0.7568 0.6867; 0.3285 0.6624 0.9660; 0.4868 0.9114 0.9297; 0.6705 0.9992 0.2013; 0.8322 0.2352 0.1748; 0.6723 0.1637 0.4370; 0.8340 0.4153 0.4540; 0.6709 0.9976 0.6855; 0.8338 0.2511 0.6874; 0.6637 0.1833 0.9232; 0.8365 0.4196 0.9362; 0.6601 0.4961 0.1777; 0.8465 0.7590 0.1759; 0.6684 0.6648 0.4549; 0.8353 0.9125 0.4370; 0.6791 0.5061 0.6898; 0.8364 0.7511 0.6869; 0.6681 0.6682 0.9357; 0.8468 0.9114 0.9265"}}, "run_times": ["one phase's search with PET-MAD, and its r²SCAN+rVV10 relaxations in our DFT code (96 atoms): 163 s on 4 vCPUs (AMD EPYC).", "one phase's search with PET-MAD, and its r²SCAN+rVV10 relaxations in our DFT code (96 atoms): 118 s on 8 vCPUs (AMD EPYC).", "one phase's r²SCAN+rVV10 relaxations in our DFT code as a clamped film, with starts and steps from PET-MAD (96 atoms): 147 s on 8 vCPUs (Intel Xeon).", "r²SCAN+rVV10 relaxations and responses to fields and strains, for 1 phase, in our DFT code (96 atoms): 7,455 s on 16 vCPUs (Intel Xeon).", "the phases relaxed again in r²SCAN, in our DFT code, with steps from PET-MAD (96 atoms): 249 s on 8 vCPUs (Intel Xeon).", "r²SCAN relaxations and responses to fields and strains, for 1 phase, in our DFT code (96 atoms): 4,638 s on 16 vCPUs (Intel Xeon).", "the phases relaxed again in PBEsol, in our DFT code, with steps from PET-MAD (96 atoms): 218 s on 8 vCPUs (Intel Xeon).", "PBEsol relaxations and responses to fields and strains, for 1 phase, in our DFT code (96 atoms): 3,495 s on 16 vCPUs (AMD EPYC).", "the phases relaxed again in LDA, in our DFT code, with steps from PET-MAD (96 atoms): 176 s on 8 vCPUs (Intel Xeon).", "LDA relaxations and responses to fields and strains, for 1 phase, in our DFT code (96 atoms): 3,073 s on 16 vCPUs (Intel Xeon).", "HSE06 single points in our DFT code, with a search for lower electronic states (96 atoms): 227 s on 16 vCPUs (AMD EPYC)."]}